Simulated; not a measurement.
{"formula": "Y2AuIn", "space_group": "Fm-3m", "property": "plasma frequency and Fermi velocity", "method": {"name": "r²SCAN", "program": "The DFT code and BoltzTraP2 26.3.1", "known_error": "In our tests on 28 metals, its plasma frequencies missed the measured ones by 13% in the median and were mostly too high, most of all in the magnets Fe and FeSn, at 1.7 and 2.6 times the measured."}, "notes": ["BoltzTraP2 interpolated the bands from 84 irreducible k-points. The sums over the Fermi surface are at 300 K, without spin–orbit coupling. The plasma frequency is Drude's, unscreened. All electrons are taken to have one mean free path λ, which isn't calculated. Correlations that make electrons heavier are left out."], "caution": "The crystal's structure or ground state is in some doubt; see the notes after the results.", "values": {"plasma_frequency_eV": 3.92, "rms_fermi_velocity_1e5_m_per_s": 5.58, "resistivity_times_mean_free_path_1e-16_ohm_m2": 18.9}, "structure": {"cell": {"a": 7.367}, "sites": [["Y", "8c", 0.25, 0.25, 0.25], ["Au", "4a", 0, 0, 0], ["In", "4b", 0.5, 0.5, 0.5]], "relaxed_in": "r²SCAN", "starting_structure": "a calculated one from the Alexandria database"}, "ground_state": {"method": "r²SCAN", "program": "dft", "energy_above_hull_meV_per_atom": 70, "magnetic_order": "none"}, "notes_on_the_results": {"notes": ["On their own k-mesh, these sums have 0.47 states per eV and atom at the Fermi level.", "The remaining notes are on the crystal's structure and ground state.", "Another structure of this formula, one from Alexandria in space group P4/mmm, lies 42 meV per atom below the crystal."]}, "run_times": {"this_property": ["r²SCAN single point with band energies, 3 runs (4 atoms, 432 k-points): from 9 s (bands at 35 k-points) to 23 s (bands at 320 k-points) on 4 vCPUs (Intel Xeon), summing to 43 s.", "BoltzTraP2, band interpolation and Boltzmann transport, 2 runs (4 atoms): 6 s (3 bands, 35 irreducible k-points) and 7 s (4 bands, 84 irreducible k-points) on 4 vCPUs (AMD EPYC).", "Together these used 3.7 vCPU-minutes."]}}